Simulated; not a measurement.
{"formula": "Pd4BiAs3", "space_group": "Imm2", "property": "electric field gradients and quadrupole couplings", "method": {"name": "r²SCAN", "program": "dft", "known_error": "In our tests on 74 crystals, 83 quadrupole couplings of various elements lay typically 10% from the measured ones, and within 25% four times in five, though small ones can be far off."}, "notes": ["The gradients are for atoms at rest. Vzz is the tensor's principal value of largest size. A coupling is the size of eQVzz/h, for the isotope's tabulated quadrupole moment Q (Stone, IAEA, INDC(NDS)-0833, 2021, and for Bi arXiv:2503.19488). A site's number counts its element's sites in the structure's order. The gradients are calculated with harder PAW data than usual, which can change the gradients at elements other than Bi by about a tenth.", "Spin–orbit coupling is left out, which can move the gradients at and beside Bi. In our tests it moved some heavy elements' by next to nothing, and Bi's in Bi₂Se₃ by over half."], "caution": "Some of these results are doubtful; see the notes after them.", "structure": {"cell": {"a": 3.881, "b": 12.026, "c": 6.332}, "sites": [["Pd", "4d", 0, 0.1241, 0], ["Pd", "4d", 0, 0.3481, 0.1222], ["Bi", "2a", 0, 0, 0.419], ["As", "2b", 0, 0.5, 0.3807], ["As", "4d", 0, 0.2874, 0.7352]], "relaxed_in": "r²SCAN", "starting_structure": "a calculated one, made by putting other elements into a structure from the Materials Project or the Crystallography Open Database and relaxing it with the learned potential PET-OMat"}, "values": {"sites": {"Pd1": {"Vzz_1e21_V_per_m2": null}, "Pd2": {"Vzz_1e21_V_per_m2": null}, "Bi": {"Vzz_1e21_V_per_m2": -16.1, "asymmetry": 0.68, "Vzz_axis": "along b", "isotope": "209Bi", "quadrupole_coupling_size_MHz": 164, "highest_NQR_line_MHz": 26.3}, "As1": {"Vzz_1e21_V_per_m2": 10.6, "asymmetry": 0.25, "isotope": "75As", "quadrupole_coupling_size_MHz": 79.8, "highest_NQR_line_MHz": 40.3}, "As2": {"Vzz_1e21_V_per_m2": -2.3, "asymmetry": 0.1, "isotope": "75As", "quadrupole_coupling_size_MHz": 17.3, "highest_NQR_line_MHz": 8.65}}}, "ground_state": {"method": "r²SCAN", "program": "dft", "energy_above_hull_meV_per_atom": 36, "magnetic_order": "none"}, "notes_on_the_results": {"notes": ["In 10²¹ V/m², Vzz comes out as −2.89 (asymmetry 0.99) at Pd1 and +1.49 (asymmetry 0.14) at Pd2. That isn't given as a value, since it's what is left of large parts that cancel, on which our codes have disagreed.", "By Löwdin's projections, Bi's p orbital along the axis of Vzz holds 1.02 electrons, and the two across it 0.95 each on average. These counts move charge from anions to cations, so they compare only between sites with like neighbours, and to about 0.03 electron. In our tests an imbalance of under 0.2 electron followed the gradient poorly.", "At As1 and As2, a coarser mesh of k-points may change the gradient by up to a quarter, or by 0.04 × 10²¹ V/m² where it is small.", "Where the asymmetry is near 1, Vzz's sign and axis say little."]}, "run_times": {"this_property": ["r²SCAN single point with electric field gradients, 2 runs (8 atoms, 800 eV cutoff): 46 s (1,296 k-points) and 1.8 min (3,000 k-points) on 16 vCPUs (AMD EPYC).", "r²SCAN single point (8 atoms, 648 k-points): 60 s on 4 vCPUs (AMD EPYC).", "Together these used 45 vCPU-minutes."]}}